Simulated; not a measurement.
{"formula": "Sr3Ni2O5", "space_group": "Immm", "property": "band gap", "method": {"name": "HSE06, without phonons or spin–orbit coupling, but for the values that name the coupling", "program": "dft", "known_error": "In our tests on eight compounds of Cr, Fe, Co or Ni without moments, HSE06's gap was always wider than the measured one, by 0.5 to 2.3 eV, about as much as it lay above plain r²SCAN's."}, "notes": ["If this gap lies between the filled and the empty d levels of Ni, HSE06 may overstate it, since in pyrite it sets such levels over 1 eV farther apart than GW does (Zhang and Jiang, 2021, Front. Chem. 9, 747972).", "The change that spin–orbit coupling makes to the gap is from HSE06 made self-consistent with it.", "Coordinates of k are in the reciprocal axes of the conventional cell."], "structure": {"cell": {"a": 3.545, "b": 3.801, "c": 20.118}, "sites": [["Sr", "2a", 0, 0, 0], ["Sr", "4i", 0, 0, 0.1849], ["Ni", "4i", 0, 0, 0.4043], ["O", "2c", 0.5, 0.5, 0], ["O", "4i", 0, 0, 0.3104], ["O", "4j", 0.5, 0, 0.0951]], "relaxed_in": "r²SCAN+U (U = 2.4 eV on Ni)", "starting_structure": "a calculated one from the Open Quantum Materials Database"}, "values": {"band_gap_eV": 2.33, "gap_type": "indirect, but nearly direct", "valence_top_at": "zone-boundary point k = (0, 0.5, 0.5)", "conduction_bottom_at": "Γ", "least_direct_gap_eV": 2.34, "least_direct_gap_at": "Γ", "band_gap_with_spin_orbit_eV": 2.34, "least_direct_gap_with_spin_orbit_eV": 2.35}, "ground_state": {"method": "r²SCAN+U", "program": "dft", "energy_above_hull_meV_per_atom": 96, "band_gap_eV": 0.87, "magnetic_order": "none"}, "run_times": {"this_property": ["HSE06 single point with band energies, 2 runs (10 atoms, 144 k-points): 15 s (bands at 4 k-points) and 29 s (bands at 3 k-points) on 16 vCPUs (AMD EPYC).", "r²SCAN single point, 2 runs (10 atoms): 11 s (80 k-points) and 32 s (675 k-points) on 4 vCPUs (Intel Xeon).", "r²SCAN single point with band energies, 2 runs (10 atoms, 400 k-points): 15 s (bands at 10 k-points) and 30 s (bands at 282 k-points) on 4 vCPUs (Intel Xeon 6975P-C).", "r²SCAN single point with band energies (10 atoms, 400 k-points, bands at 927 k-points): 18 s on 16 vCPUs (AMD EPYC).", "r²SCAN+SOC single point with band energies (10 atoms, 200 k-points, with a search for the band edges over many further k-points): 13 s on 16 vCPUs (AMD EPYC).", "HSE06+SOC single point with band energies (10 atoms, 144 k-points, bands at 2 k-points): 4.9 min on 16 vCPUs (AMD EPYC).", "Together these used 1.7 vCPU-hours.", "Of these, the runs added for a hybrid functional (methods run: HSE06) used 4.0 vCPU-minutes.", "Of these, the runs added for HSE06 with spin–orbit coupling (methods run: r²SCAN, HSE06, r²SCAN+SOC, HSE06+SOC) used 1.7 vCPU-hours.", "A calculation may also rest on runs that weren't added for it."]}}